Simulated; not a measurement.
{"formula": "LaIn2Bi3", "space_group": "Cmmm", "property": "band gap", "method": {"name": "HSE06, without phonons or spin–orbit coupling, but for the values that name the coupling", "program": "dft", "known_error": "In our tests HSE06 closed several narrow gaps, of up to 0.3 eV, and an optical one of 0.75 eV. A zero can also be false where the real crystal has a lower symmetry."}, "structure": {"cell": {"a": 4.874, "b": 15.152, "c": 9.851}, "sites": [["La", "4i", 0, 0.3522, 0], ["In", "2a", 0, 0, 0], ["In", "2d", 0, 0, 0.5], ["In", "4j", 0, 0.3303, 0.5], ["Bi", "4l", 0, 0.5, 0.2597], ["Bi", "8n", 0, 0.1677, 0.2448]], "relaxed_in": "r²SCAN+rVV10", "starting_structure": "a calculated one from the Alexandria database"}, "values": {"band_gap_eV": 0.0, "band_gap_with_spin_orbit_eV": 0.0}, "ground_state": {"method": "r²SCAN+rVV10", "program": "dft", "energy_above_hull_meV_per_atom": 130, "band_gap_eV": 0.0, "band_gap_with_spin_orbit_eV": 0.0, "magnetic_order": "none"}, "notes_on_the_results": {"notes": ["When HSE06 is made self-consistent with spin–orbit coupling, there is still no gap."]}, "run_times": {"this_property": ["HSE06 single point with band energies (12 atoms, 48 k-points, bands at 12 k-points): 82 s on 16 vCPUs (Intel Xeon).", "r²SCAN+SOC single point with band energies (12 atoms, 96 k-points, with a search for the band edges over many further k-points): 36 s on 16 vCPUs (AMD EPYC).", "HSE06+SOC single point with band energies (12 atoms, 48 k-points, bands at 3 k-points): 11 min on 16 vCPUs (Intel Xeon).", "r²SCAN single point (12 atoms, 45 k-points): 14 s on 4 vCPUs (Intel Xeon).", "r²SCAN single point (12 atoms, 240 k-points): 7 s on 16 vCPUs (AMD EPYC).", "r²SCAN single point with band energies (12 atoms, 120 k-points, bands at 140 k-points): 33 s on 16 vCPUs (Intel Xeon).", "Together these used 3.7 vCPU-hours."]}}